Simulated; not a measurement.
{"formula": "RbGd2CuS4", "space_group": "Cmcm", "property": "lattice thermal conductivity", "of": {"temperature_K": 300}, "method": {"name": "the phonons' Boltzmann equation with three-phonon, four-phonon and isotope scattering but none by spins, and wave-like tunnelling between branches, on forces from r²SCAN", "program": "The DFT code, phono3py 4.13 and FourPhonon 1.3, with our own scripts for the force constants", "known_error": "In our test of r²SCAN near 300 K on 44 crystals that are bonded in three dimensions, it lay typically 13% above single crystals' measured values and 50% above polycrystals', and one in ten was off by a factor of 2. None of those was a metal or a magnet, or held hydrogen."}, "notes": ["The conductivity is a mean over directions, for the perfect lattice as it is at 0 K, whether or not that survives to this temperature.", "The force constants were fitted to the forces in 86 randomly displaced supercells, with Born charges found by perturbation theory with PBEsol, on the crystal as relaxed in that.", "The forces are those of the antiferromagnetic state that was calculated, at 0 K. Heat that the spins carry is left out, and so is their scattering of phonons. That scattering would lower the lattice's part, above all where the spins are disordered. In our test at 300 K, MnF₂, MnO and MnTe, and NiO and Fe₂O₃ with a U, came out at 0.7 to 1.4 times their measured conductivities, but Cr₂O₃ at 3.4 times.", "The strongest bonds set the cubic forces' share, which says little of a loosely held atom.", "The carriers' medians are weighted by the heat that each mode carries, and that of the free path needn't be the product of the other two. These medians follow whichever modes still carry the heat, so more scattering can raise them.", "Branches are counted from the lowest at each wavevector.", "The phonons' mesh has 650 wavevectors, and a listed mode's share of the heat is that of all its equivalent wavevectors together. The modes nearest Γ also stand for the longer waves that the mesh misses, so their shares, and those of the lowest frequencies, depend on the mesh.", "Tunnelling between branches is in the conductivity, and is left out of the shares of the heat and of the medians.", "An element's sites are numbered in the order in which the structure lists them.", "The heat capacity and the diffusivity too are the vibrations' alone.", "Wavevectors q are in the reciprocal axes of the conventional cell.", "The remaining notes are on the crystal's structure and ground state.", "The gap in r²SCAN is typically 20 to 30% too narrow, by our tests.", "r²SCAN can choose the wrong magnetic order, or give one to a crystal that really has none."], "structure": {"cell": {"a": 4.009, "b": 13.836, "c": 13.821}, "sites": [["Rb", "4c", 0, 0.1062, 0.25], ["Gd", "8f", 0, 0.3656, 0.0613], ["Cu", "4c", 0, 0.8339, 0.25], ["S", "4a", 0, 0, 0], ["S", "4c", 0, 0.423, 0.25], ["S", "8f", 0, 0.2601, 0.6103]], "relaxed_in": "r²SCAN", "starting_structure": "a measured one from the Crystallography Open Database"}, "values": {"conductivity_W_per_m_K": 3.1, "conductivity_by_axis_W_per_m_K": {"a": 4.4, "b": 2.3, "c": 2.5}, "isotopically_pure_conductivity_W_per_m_K": 3.1, "conductivity_in_100_nm_grains_W_per_m_K": 2.1, "conductivity_by_axis_within_one_100_nm_grain_W_per_m_K": {"a": 3.2, "b": 1.4, "c": 1.6}, "frequency_below_which_heat_is_carried_in_100_nm_grains_cm-1": {"50%": 57, "90%": 104}, "percent_of_heat_by_the_lowest_three_branches_in_100_nm_grains": 47, "lattice_thermal_diffusivity_mm2_per_s": 1.9, "isochoric_heat_capacity_MJ_per_m3_K": 1.62, "heat_carriers": {"median_free_path_nm": 40, "median_speed_km_per_s": 2.1, "median_lifetime_ps": 16, "percent_of_heat_capacity_that_carries_half_the_heat": 1.0}, "frequency_below_which_heat_is_carried_cm-1": {"50%": 45, "90%": 92}, "percent_of_heat_by_frequency_cm-1": {"0 to 20": 12, "20 to 40": 30, "40 to 60": 22, "60 to 80": 17, "80 to 100": 11, "100 to 120": 3, "over 120": 5}, "percent_of_heat_by_branch": {"1": 20, "2": 18, "3": 20, "4": 6, "5": 9, "6": 2, "7 to 48": 24}, "modes_that_carry_the_most_heat": [{"branch": 3, "at": "q = (0, 1/5, 0)", "equivalent_wavevectors": 2, "frequency_cm-1": 20, "speed_km_per_s": 4.0, "lifetime_ps": 100, "percent_of_heat": 2.9}, {"branch": 3, "at": "q = (1/13, 0, 0)", "equivalent_wavevectors": 2, "frequency_cm-1": 30, "speed_km_per_s": 4.6, "lifetime_ps": 46, "percent_of_heat": 2.5}, {"branch": 3, "at": "q = (1/13, 0, 1/5)", "equivalent_wavevectors": 4, "frequency_cm-1": 35, "speed_km_per_s": 4.2, "lifetime_ps": 32, "percent_of_heat": 2.3}, {"branch": 3, "at": "q = (0, 0, 1/5)", "equivalent_wavevectors": 2, "frequency_cm-1": 22, "speed_km_per_s": 4.3, "lifetime_ps": 66, "percent_of_heat": 2.3}, {"branch": 3, "at": "q = (0, 1/5, 1/5)", "equivalent_wavevectors": 4, "frequency_cm-1": 28, "speed_km_per_s": 4.0, "lifetime_ps": 42, "percent_of_heat": 2.2}, {"branch": 1, "at": "q = (0, 1/5, 1/5)", "equivalent_wavevectors": 4, "frequency_cm-1": 16, "speed_km_per_s": 2.2, "lifetime_ps": 100, "percent_of_heat": 1.7}, {"branch": 3, "at": "q = (1/13, 1/5, 1/5)", "equivalent_wavevectors": 8, "frequency_cm-1": 41, "speed_km_per_s": 3.8, "lifetime_ps": 17, "percent_of_heat": 1.7}, {"branch": 2, "at": "q = (1/13, 1/5, 1/5)", "equivalent_wavevectors": 8, "frequency_cm-1": 25, "speed_km_per_s": 2.6, "lifetime_ps": 33, "percent_of_heat": 1.5}], "heat_capacity_weighted_anharmonic_linewidth_percent_of_frequency": 1.9, "cubic_forces_at_classical_thermal_displacements_percent_of_harmonic": 20, "four_phonon_percent_of_heat_carrying_phonons_scattering": 12, "tunnelling_percent_of_conductivity": 5}, "ground_state": {"method": "r²SCAN", "program": "dft", "energy_above_hull_meV_per_atom": 0, "magnetic_order": "antiferromagnetic"}, "notes_on_the_results": {"notes": ["The conductivity would be 16% higher without four-phonon scattering, and 1% lower in the relaxation-time approximation.", "Our own correction for the longest sound waves, which phono3py's mesh samples poorly, gives 11% of the conductivity.", "The grains' walls are taken to scatter every phonon. The conductivity in grains includes 0.15 W/(m K) of tunnelling, which was calculated again with the walls' scattering added to the modes' widths. The values by axis within one grain include tunnelling.", "Tunnelling isn't calculated again for the mean values without four-phonon scattering and with one isotope of each element, but is held at 0.14 W/(m K).", "By the fitted force constants, the lowest optical mode at Γ is 40 cm⁻¹, moving the atoms mostly along b, with 65% of its kinetic energy on Gd, 21% on S (10% on S3) and 12% on Rb; and the lowest mode of the waves that double the cell, at q = (0, 0, 1/2), is 25 cm⁻¹, moving the atoms mostly along b, with 57% of its kinetic energy on Gd, 21% on S (10% on S3) and 12% on Rb. Under 40 cm⁻¹ the fit can be off by tens of cm⁻¹, and can hide a weak instability. A mode can be low because its atoms are heavy, so these shares needn't show which atom is held most loosely.", "A separate calculation of its harmonic spectrum, by frozen waves, found no imaginary mode at its own wavevectors."]}, "run_times": {"this_property": ["Drawing of randomly displaced supercells: 1 s on 4 vCPUs (AMD EPYC).", "r²SCAN single point, 90 runs (spin-polarised): from 20 s (48 atoms, 4 k-points) to 2.7 min (80 atoms, 16 k-points) on 16 vCPUs (AMD EPYC), summing to 75 min.", "PBEsol single point, 2 runs (16 atoms, spin-polarised): 26 s (24 k-points) and 45 s (96 k-points) on 4 vCPUs (AMD EPYC).", "PBEsol relaxation (16 atoms, 24 k-points, spin-polarised, 6 steps): 45 s on 4 vCPUs (AMD EPYC).", "PBEsol relaxation (16 atoms, 80 k-points, spin-polarised, 2 steps): 14 s on 16 vCPUs (AMD EPYC).", "PBEsol single point with band energies (16 atoms, 96 k-points, bands at 84 k-points, spin-polarised): 29 s on 16 vCPUs (AMD EPYC).", "PBEsol single point with band energies (16 atoms, 96 k-points, bands at 8 k-points, spin-polarised): 59 s on 4 vCPUs (AMD EPYC).", "PBEsol DFPT permittivity and Born charges with their ground state (16 atoms, 80 k-points, further k-points of its own for the field's response, spin-polarised): 2.0 min on 16 vCPUs (AMD EPYC).", "phono3py and FourPhonon, phonon Boltzmann transport with three-phonon scattering and randomly sampled four-phonon processes, after a fit of force constants to given forces (16 atoms, 650 three-phonon q-points): 5.8 min on 16 vCPUs (AMD EPYC).", "Together these used 23 vCPU-hours."]}}